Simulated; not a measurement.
{"formula": "Na4CdU3N8", "space_group": "R-3m", "property": "point defect", "of": {"defect": "interstitial N"}, "method": {"name": "r²SCAN supercell at one k-point, searched from several starting structures in PBEsol, relaxed in VASP, given its energies by single points in our DFT code, corrected for its size, and set against HSE06's band edges", "program": "VASP 6.6.1 for the supercells' structures, with our DFT code for their energies, our DFT code for the band edges and the permittivity, and pydefect 0.10.1 for the correction", "known_error": "This sort of defect wasn't checked systematically, but donors' levels deeper than 0.1 eV were 0.4 eV from measured ones on average, and anion vacancies' 0.6 eV; formation energies were 0.5 eV off for Schottky and Frenkel pairs, nearly all in halides, and a like calculation of neutral oxygen vacancies was 0.8 eV off. All those tests but the oxygen vacancies' had VASP's energies for the supercells, and not our DFT code's. The cells weren't relaxed again in our DFT code, which would usually change the energies only slightly."}, "notes": ["Charges from −1 to −3 were calculated, in a supercell of 64 atoms whose images lie 9.7 Å apart. There, at one mean-value k-point, away from Γ, VASP relaxed nine defect structures with PBEsol, and then, with r²SCAN, the best at each charge that the defect held. A relaxation stops, often at its first step in the second functional, once it is predicted to gain under 4 meV more in the first or 8 meV in the second, and that gain is counted. One that runs out of steps may have up to 50 meV left. The size correction (after Kumagai and Oba) uses a static permittivity of 9 to 30 by axis.", "By these energies the crystal can't form from N₂ at 1000 K and 1 bar (−1.03 eV for N), so, of the growths that its competing phases allow, the one that needs the least of that gas is taken, whether or not it is the best. These energies put the crystal 27 meV per atom above its competing phases of other formulas, which is within the functional's error, so it is taken as level with them, which narrows the chemical potentials' range or fixes them. From its element at 0 K, whatever else that would form, it costs 0.07 eV less.", "Only its likeliest places were calculated, so a lower one may have been missed. Only the nearest neighbours are listed, so longer bonds may be left out.", "The remaining notes are on the crystal's structure and ground state.", "One of its competing phases is an azide, and r²SCAN makes azides too stable beside N₂. So an azide can seem stable though the real one would release energy by giving off N₂.", "In our tests against measurement, r²SCAN bound U₂N₃ too strongly, by 0.12 to 0.15 eV per atom, though it had UN's formation energy right.", "With spin–orbit coupling a gap in r²SCAN is usually too narrow, so it needn't be nearer the real one than the gap without."], "caution": "Some of these results are doubtful; see the notes after them.", "structure": {"cell": {"a": 6.901, "c": 16.82}, "sites": [["Na", "3a", 0, 0, 0], ["Na", "9e", 0.5, 0, 0], ["Cd", "3b", 0, 0, 0.5], ["U", "9d", 0.5, 0, 0.5], ["N", "6c", 0, 0, 0.23], ["N", "18h", 0.1482, 0.8518, 0.1037]], "relaxed_in": "r²SCAN", "starting_structure": "a calculated one from the Alexandria database"}, "values": {"host_band_gap_eV": 2.27, "stable_charges": null, "transition_levels": [{"charges": "0/-1", "above_valence_band_eV": null, "below_conduction_band_eV": null}], "formation_energy_with_fermi_level_at_valence_band_top_eV": {"0": null, "-1": 2.55, "-3": 7.94}, "formation_energy_with_fermi_level_in_mid_gap_eV": 1.42, "growth_for_these_energies": {"chemical_potentials_from_elements_at_0_K_eV": {"N": -0.07}, "in_equilibrium_with": ["the phases into which the crystal would decompose, in its place", "solid NaCd₂ (structure by analogy)", "solid Na₂Cd₁₁ from the Materials Project", "solid NaN₃ from the Materials Project"]}}, "ground_state": {"method": "r²SCAN", "program": "our DFT code", "energy_above_hull_meV_per_atom": 27, "magnetic_order": "none"}, "notes_on_the_results": {"notes": ["Those differ slightly, which adds to the error of any difference between the runs, and can by itself fail a check.", "Aligned by the mean electrostatic potential, HSE06's valence-band top lies 0.42 eV below r²SCAN's, and its conduction-band bottom 0.75 eV above r²SCAN's, whose gap is 1.10 eV with the supercell's settings. These values leave out spin–orbit coupling, which narrows the ground state's gap by 0.21 eV. Unless it is said below, a deep level stays put while those edges move, so its depth changes by that edge's shift.", "The formation energies and levels are from single points in our DFT code with r²SCAN, at the same k-point, on the structures that VASP relaxed: the perfect cell's and the defect's at charges of −1, −2 and −3. The elements' energies are our DFT code's too, as the chemical potentials are. The structures, the spins, the orbitals that decide which states count, the trapped hole's binding and the band masses are VASP's. So are r²SCAN's own gap and band edges above.", "The level (0/−1) isn't settled: at a charge of 0, the search for a trapped hole found only one that has at most a quarter of its orbital on any one atom, and whose depth this method can't give. Such a carrier can still be a small polaron that one atom shares with its neighbours. By r²SCAN or r²SCAN+rVV10, with the self-interaction taken out, most that we examined had over two thirds of their orbital on seven atoms. It isn't known whether the defect can turn positive.", "At a charge of −1, it has 1 N at 1.34 Å.", "Much of the conduction-band bottom lies on U, whose 5f levels r²SCAN misplaces, so the defect's levels are less sure than usual.", "These further numbers aren't settled. At a charge of 0 the search for a trapped hole found one that is bound by 0.47 eV, but only 22% of it lies on its leading atom. The distortion that traps the hole costs 0.47 eV, so that its light would peak at 1.33 eV.", "A separate search, for the crystal's doping limits, found this defect lower, with a formation energy at the valence-band top of 0.14 eV at a charge of +3, 0.17 eV at +2 and 0.27 eV at +1 (for a charged state, that is VASP's energy plus the two codes' difference in this study). So which charges are stable isn't settled, nor is any level or energy that this undercuts.", "These numbers aren't settled, and are only for information. The charges that came out stable are 0 and −1. With the Fermi level at the valence-band top, the formation energy came out at 2.51 eV or less at a charge of 0. A bound isn't a run's energy, but that of the next charge with a weakly bound carrier added.", "With the Fermi level at the valence-band top, the formation energy is 6.57 eV at a charge of −2. By these runs that charge is never stable, and in a larger cell the defect may not keep it.", "The remaining notes are on the crystal's structure and ground state.", "At its size, the gap in r²SCAN is typically 20 to 40% too narrow, by our tests, and can be under half the real one."]}, "run_times": {"this_property": ["Our DFT code, r²SCAN single point (16 atoms, 50 k-points): 9 s on 4 vCPUs (Intel Xeon).", "Our DFT code, HSE06 single point (16 atoms, 4×4×4 k-mesh): 36 s on 16 vCPUs (Intel Xeon).", "Our DFT code, r²SCAN single point with band energies (16 atoms, 108 k-points, bands at 4 k-points): 18 s on 4 vCPUs (Intel Xeon).", "Our DFT code, r²SCAN DFPT Γ-point phonons, permittivity and Born charges with their ground state (16 atoms, 98 k-points, 256-point k-mesh for the field's response in a reduced basis): 19 min on 16 vCPUs (Intel Xeon).", "pydefect, finite-size charge corrections, 16 runs: 2 to 5 s each on 4 vCPUs, summing to 42 s.", "Our DFT code, r²SCAN single point, 4 runs (1 k-point): from 72 s (65 atoms, charged cell) to 4.5 min (65 atoms, spin-polarised, charged cell) on 4 vCPUs (Intel Xeon), summing to 8.7 min.", "Its runs, timed or not, include those on the perfect crystal, and any on an element, but not those behind its hull of competing phases."]}}